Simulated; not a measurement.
{"series": "Loss of an alkene from NHEt in Si(NHEt)Z3, in the gas", "what_changes": "the ligand Z, which stays", "about": "These values are gathered from the members' own records, and the series may have further members that aren't given here. A pair of members is compared in the methods that have both. The methods disagree on it if two put it in opposite orders, each by more than any stated margin, and it's otherwise too close to tell if one is within that margin. Signs are counted likewise. A percentage is null where the mean size is within the margin. Agreement between methods doesn't show that they're right.", "quantities": [{"quantity": "the reaction's enthalpy at 298 K, in kJ/mol", "methods_and_checks": ["Single points, in Gaussian bases, on PBE0-D3(BJ) structures, with shared vibrational and spin–orbit terms. CCSD(T) is in a triple-zeta basis, with MP2's correction to quadruple zeta. A member may never have been made. The check that follows covers only the members that are marked as within it. On 16 measured enthalpies of reductive elimination (of H2, CH4, SiH4 or a halogen, mostly from groups 13 and 14), ωB97M-V is off by a mean of 11 kJ/mol (3.7%), and passes the marks that were set beforehand."], "members": [{"member": "SiH3(NHEt) (Z = H)", "ωB97M-V": 65.9, "PBE0-D3(BJ)": 80.6, "r²SCAN-D4": 70.8, "ωB97M(2)": 67.8, "CCSD(T)": 61.9}, {"member": "SiMe3(NHEt) (Z = Me)", "ωB97M-V": 65.6, "PBE0-D3(BJ)": 80.0, "r²SCAN-D4": 69.6, "ωB97M(2)": 66.9, "CCSD(T)": 61.6}, {"member": "SiF3(NHEt) (Z = F)", "ωB97M-V": 66.1, "PBE0-D3(BJ)": 80.6, "r²SCAN-D4": 70.6, "ωB97M(2)": 67.7, "CCSD(T)": 61.7}, {"member": "SiCl3(NHEt) (Z = Cl)", "ωB97M-V": 71.2, "PBE0-D3(BJ)": 85.9, "r²SCAN-D4": 75.1, "ωB97M(2)": 73.3, "CCSD(T)": 67.6}, {"member": "Si(NHEt)(NMe2)3 (Z = NMe2, dimethylamido)", "ωB97M-V": 70.0, "PBE0-D3(BJ)": 83.4, "r²SCAN-D4": 73.2, "ωB97M(2)": 70.8, "CCSD(T)": 65.6}, {"member": "Si(NHEt)(OMe)3 (Z = OMe, methoxo)", "ωB97M-V": 67.3, "PBE0-D3(BJ)": 81.5, "r²SCAN-D4": 71.5, "ωB97M(2)": 68.8, "CCSD(T)": 63.2}], "agreement": {"margin": 4.0, "all methods": {"on_each_member's_sign": {"agree": 6, "disagree": 0}, "on_each_pair's_order": {"agree": 3, "disagree": 0, "too_close_to_tell": 12}}, "PBE0-D3(BJ) against ωB97M-V": {"on_each_member's_sign": {"agree": 6, "disagree": 0}, "on_each_pair's_order": {"agree": 3, "disagree": 0, "too_close_to_tell": 12}, "mean_difference": 14.3, "mean_absolute_difference_as_percent_of_the_mean_size": 21.2, "mean_absolute_difference_in_changes_between_members_as_percent_of_their_mean_size": null}, "r²SCAN-D4 against ωB97M-V": {"on_each_member's_sign": {"agree": 6, "disagree": 0}, "on_each_pair's_order": {"agree": 3, "disagree": 0, "too_close_to_tell": 12}, "mean_difference": 4.12, "mean_absolute_difference_as_percent_of_the_mean_size": 6.1, "mean_absolute_difference_in_changes_between_members_as_percent_of_their_mean_size": null}, "ωB97M(2) against ωB97M-V": {"on_each_member's_sign": {"agree": 6, "disagree": 0}, "on_each_pair's_order": {"agree": 3, "disagree": 0, "too_close_to_tell": 12}, "mean_difference": 1.53, "mean_absolute_difference_as_percent_of_the_mean_size": 2.3, "mean_absolute_difference_in_changes_between_members_as_percent_of_their_mean_size": null}, "CCSD(T) against ωB97M-V": {"on_each_member's_sign": {"agree": 6, "disagree": 0}, "on_each_pair's_order": {"agree": 3, "disagree": 0, "too_close_to_tell": 12}, "mean_difference": -4.08, "mean_absolute_difference_as_percent_of_the_mean_size": 6.0, "mean_absolute_difference_in_changes_between_members_as_percent_of_their_mean_size": null}}}, {"quantity": "the saddle point's enthalpy over the separate reactants at 298 K, in kJ/mol", "methods_and_checks": ["Single points, in Gaussian bases, on PBE0-D3(BJ) structures, with shared vibrational and spin–orbit terms. CCSD(T) is in a triple-zeta basis, with MP2's correction to quadruple zeta. A member may never have been made. The check that follows covers only the members that are marked as within it. A check on 9 measured activation energies (of β-hydride elimination from alkyls of B, Al and Ga, and of the decay of SiH4, Si2H6 and GeH4) missed its marks, as only 5 gave a saddle in PBE0. With ωB97M-V added for such saddles, 9 of the same cases give one, and ωB97M-V is off by a mean of 10 kJ/mol (6.3%), and most on Si2H6, whose saddle lies under its products. Its changes between like molecules are 83% off, and too few are clear for a verdict."], "members": [{"member": "SiH3(NHEt) (Z = H)", "ωB97M-V": 295.8, "PBE0-D3(BJ)": 288.2, "r²SCAN-D4": 282.6, "ωB97M(2)": 298.3, "CCSD(T)": 297.0}, {"member": "SiMe3(NHEt) (Z = Me)", "ωB97M-V": 284.3, "PBE0-D3(BJ)": 277.9, "r²SCAN-D4": 274.2, "ωB97M(2)": 287.1, "CCSD(T)": 287.0}, {"member": "SiF3(NHEt) (Z = F)", "ωB97M-V": 309.3, "PBE0-D3(BJ)": 302.1, "r²SCAN-D4": 285.0, "ωB97M(2)": 313.4, "CCSD(T)": 312.9}, {"member": "SiCl3(NHEt) (Z = Cl)", "ωB97M-V": 308.5, "PBE0-D3(BJ)": 300.7, "r²SCAN-D4": 282.9, "ωB97M(2)": 311.2, "CCSD(T)": 309.9}, {"member": "Si(NHEt)(NMe2)3 (Z = NMe2, dimethylamido)", "ωB97M-V": 288.7, "PBE0-D3(BJ)": 282.4, "r²SCAN-D4": 279.0, "ωB97M(2)": 290.6, "CCSD(T)": 289.8}, {"member": "Si(NHEt)(OMe)3 (Z = OMe, methoxo)", "ωB97M-V": 296.3, "PBE0-D3(BJ)": 290.8, "r²SCAN-D4": 287.3, "ωB97M(2)": 299.2, "CCSD(T)": 298.1}], "agreement": {"margin": 4.0, "all methods": {"on_each_member's_sign": {"agree": 6, "disagree": 0}, "on_each_pair's_order": {"agree": 6, "disagree": 1, "too_close_to_tell": 8}}, "PBE0-D3(BJ) against ωB97M-V": {"on_each_member's_sign": {"agree": 6, "disagree": 0}, "on_each_pair's_order": {"agree": 13, "disagree": 0, "too_close_to_tell": 2}, "mean_difference": -6.8, "mean_absolute_difference_as_percent_of_the_mean_size": 2.3, "mean_absolute_difference_in_changes_between_members_as_percent_of_their_mean_size": 8.8}, "r²SCAN-D4 against ωB97M-V": {"on_each_member's_sign": {"agree": 6, "disagree": 0}, "on_each_pair's_order": {"agree": 7, "disagree": 1, "too_close_to_tell": 7}, "mean_difference": -15.3, "mean_absolute_difference_as_percent_of_the_mean_size": 5.2, "mean_absolute_difference_in_changes_between_members_as_percent_of_their_mean_size": 70.3}, "ωB97M(2) against ωB97M-V": {"on_each_member's_sign": {"agree": 6, "disagree": 0}, "on_each_pair's_order": {"agree": 12, "disagree": 0, "too_close_to_tell": 3}, "mean_difference": 2.82, "mean_absolute_difference_as_percent_of_the_mean_size": 0.9, "mean_absolute_difference_in_changes_between_members_as_percent_of_their_mean_size": 6.7}, "CCSD(T) against ωB97M-V": {"on_each_member's_sign": {"agree": 6, "disagree": 0}, "on_each_pair's_order": {"agree": 12, "disagree": 0, "too_close_to_tell": 3}, "mean_difference": 1.97, "mean_absolute_difference_as_percent_of_the_mean_size": 0.7, "mean_absolute_difference_in_changes_between_members_as_percent_of_their_mean_size": 9.4}}}]}